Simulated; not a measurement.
{"formula": "BaCaCoN2", "space_group": "C2/m", "property": "dielectric response", "method": {"name": "r²SCAN finite displacements for the vibrations and the Born charges, by forces and Berry phases, and HSE06 perturbation theory for the electronic permittivity, at 0 K, in its magnetic order", "program": "dft", "known_error": "In our tests of this method on magnetic insulators in which HSE06 gave a value, most of them with a U, the electronic permittivity was typically 5% from the measured one (12 crystals, whose mean errors reached 10%), and the static one typically 7% (15, many measured at room temperature, whose mean errors reached 21%)."}, "notes": ["Perturbation theory here doesn't take r²SCAN with spin, so the electronic permittivity is HSE06's, on the same structure.", "The indices and the reflectance, at normal incidence, hold well below the gap and above the vibrations, and the polarisability is by Clausius and Mossotti's relation. A single permittivity is a mean over directions, and the single index and the reflectance follow from the mean electronic permittivity. The principal indices are listed lowest first, and the birefringence is their spread.", "Tensors have x along a and y in the plane of a and b, and a Born tensor is that of the atom at its site's listed position, with a row for each direction of the field. An element's sites are numbered in the structure's order.", "The listed frequencies are harmonic, at Γ and transverse, with each degenerate set given once. Stability away from Γ wasn't calculated.", "The remaining notes are on the crystal's structure and ground state.", "r²SCAN can choose the wrong magnetic order, or give one to a crystal that really has none."], "caution": "Some of these results are doubtful; see the notes after them.", "structure": {"cell": {"a": 12.261, "b": 4.959, "c": 8.224, "beta": 130.26}, "sites": [["Ba", "4i", 0.0839, 0, 0.3607], ["Ca", "4i", 0.3094, 0, 0.1632], ["Co", "4i", 0.3733, 0, 0.8794], ["N", "4i", 0.1929, 0, 0.7877], ["N", "4i", 0.4878, 0, 0.8111]], "relaxed_in": "r²SCAN", "starting_structure": "a calculated one, made by putting other elements into a structure from the Materials Project or the Crystallography Open Database and relaxing it with the learned potential PET-OMat"}, "values": {"static_permittivity": 19.3, "electronic_permittivity": 6.64, "ionic_permittivity": 12.7, "refractive_index": 2.58, "principal_refractive_indices": [2.31, 2.531, 2.861], "birefringence": 0.551, "reflectance_below_the_gap": 0.194, "electronic_polarisability_Å3_per_formula_unit": 14.9, "static_permittivity_tensor": [[32.7, 0, 4.5], [0, 11.6, 0], [4.5, 0, 13.7]], "electronic_permittivity_tensor": [[8.07, 0, 0.44], [0, 5.34, 0], [0.44, 0, 6.52]], "born_charges_e": [{"site": "Ba", "mean": 2.76, "tensor": [[2.85, 0, 0.81], [0, 2.52, 0], [0.27, 0, 2.9]]}, {"site": "Ca", "mean": 2.46, "tensor": [[3.18, 0, -0.71], [0, 2.5, 0], [-0.21, 0, 1.69]]}, {"site": "Co", "mean": 0.77, "tensor": [[4.69, 0, -0.23], [0, -1.98, 0], [0.47, 0, -0.4]]}, {"site": "N1", "mean": -3.38, "tensor": [[-6.26, 0, -0.73], [0, -1.41, 0], [-1.35, 0, -2.48]]}, {"site": "N2", "mean": -2.6, "tensor": [[-4.46, 0, 0.87], [0, -1.63, 0], [0.83, 0, -1.71]]}], "infrared_active_frequencies_cm-1": [108, 139, 145, 162, 173, 262, 286, 324, 327, 382, 500, 615], "permittivity_that_each_adds": [3.18, 1.89, 0.14, 1.28, 0.36, 0.61, 0.2, 1.41, 0.47, 0.56, 2.39, 0.2], "other_optical_frequencies_cm-1": [68, 92, 104, 139, 171, 203, 235, 254, 272, 278, 287, 333, 432, 563, 645], "highest_polar_longitudinal_frequency_cm-1": 734}, "ground_state": {"method": "r²SCAN", "program": "dft", "energy_above_hull_meV_per_atom": 55, "magnetic_order": "antiferromagnetic"}, "notes_on_the_results": {"notes": ["Of the 12.7 that the ions add to the mean permittivity, 3.18 comes from the vibration at 108 cm⁻¹ (kinetic energy 47% Ba, 27% Co, 15% N and 11% Ca), 2.39 from that at 500 cm⁻¹ (72% N and 27% Co) and 1.89 from that at 139 cm⁻¹ (47% Ba, 31% Co, 11% Ca and 11% N). The polar vibrations' mean frequency, weighted by what each adds and taken over inverse squares, is 162 cm⁻¹.", "The lowest optical vibration's kinetic energy is 66% Ba, 20% Co and 12% N, and the highest one's 99% N.", "Where the gap without exact exchange is narrow or closed, as it is here, HSE06's electronic permittivity can be far off.", "Whether it has a gap depends on its magnetic state, since it is a metal in at least one other that was tried.", "The structure's symmetry forbids piezoelectricity.", "For comparison, the crystal was relaxed again and calculated wholly in PBEsol, with a U of 3.32 eV on Co. Its volume there is 2.6% smaller. Its gap on the k-mesh is then 0.74 eV. That gives a mean electronic permittivity of 9.23 and a static one of 20.7, with the lowest vibration at 68 cm⁻¹. That relaxation, and any run in PBEsol with phonons or Berry phases, count in this record's times, but not in its values.", "The remaining notes are on the crystal's structure and ground state.", "Without a U, the gap in r²SCAN of a compound with moments on an open d shell can be several times too narrow."]}, "run_times": {"this_property": ["r²SCAN finite-difference Γ-point phonons with their ground state (10 atoms, 240 k-points, spin-polarised): 9.6 min on 16 vCPUs (AMD EPYC).", "r²SCAN single point with Berry-phase polarisation, 21 runs (10 atoms, 8×8×8 k-mesh, spin-polarised): 19 to 92 s each on 16 vCPUs, summing to 14 min.", "HSE06 single point (10 atoms, 45 k-points, spin-polarised): 48 s on 16 vCPUs (Intel Xeon).", "HSE06 DFPT permittivity and Born charges with their ground state (10 atoms, 45 k-points, further k-points of its own for the field's response, spin-polarised): 5.0 min on 32 vCPUs (Intel Xeon).", "PBEsol+U single point, 6 runs (10 atoms, spin-polarised): from 8 s (30 k-points, light settings) to 55 s (240 k-points) on 4 vCPUs (AMD EPYC), summing to 2.6 min.", "PBEsol+U search for the lowest filling of the orbitals, 2 runs (10 atoms, 18 k-points, spin-polarised, light settings): 7 to 12 s each on 4 vCPUs (AMD EPYC).", "PBEsol+U relaxation (10 atoms, 96 k-points, spin-polarised, 6 steps): 19 s on 16 vCPUs (AMD EPYC).", "PBEsol+U single point with band energies, 3 runs (10 atoms, 240 k-points, spin-polarised): from 17 s (bands at 34 k-points) to 33 s (bands at 208 k-points) on 16 vCPUs (AMD EPYC), summing to 75 s.", "PBEsol+U DFPT Γ-point phonons, permittivity and Born charges with their ground state (10 atoms, 144 k-points, further k-points of its own for the field's response, spin-polarised): 2.5 min on 16 vCPUs (Intel Xeon).", "Together these used 10 vCPU-hours."]}}